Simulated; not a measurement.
{"step": "CH3C(CH2)NC* → CH3C(CH)NC* + H*", "face": "NiSi(111)", "about": "Part of a network of reactions for the thermal atomic layer deposition of NiSi on itself. The slab was cut from the crystal at rev-vdW-DF2's lattice (a = 5.156, b = 3.364, c = 5.600 Å), and is 8.2 Å thick, with its lowest 57% of atoms held and Ni and Si outermost. In rev-vdW-DF2 it had the lowest surface energy, by only 1 to 3%, of 39 endings of 9 low-index faces that aren't polar, each in its smallest cell, at chemical potentials midway between those of the film's equilibria with its two neighbouring solids. In rev-vdW-DF2's tests of this slab with Cl, CO and an adatom, a finer k-mesh than the energies' moved an energy of adsorption by up to 0.01 eV (0.8%), a wider cell (where the site was the same) by 0.009 eV (0.7%), and more held layers by 0.03 eV (2.3%), where the percentages are of those energies' mean size.", "method": "Plane-wave PAW DFT in our DFT code. rev-vdW-DF2 made the structures and vibrations, from starts that learned potentials proposed, and r²SCAN+rVV10, optB88-vdW and RPBE are single points on those structures. optB88-vdW is close kin to rev-vdW-DF2, so their agreement shows little, and RPBE has no dispersion, so it binds large fragments too weakly. A star marks what is adsorbed. Each fragment is alone in its cell on a clean face, where a film that grows is crowded and rough. Energies are electronic, with no zero-point energy unless they say so. The slab is Ni42Si48, with its lowest 51 atoms held, in a cell of 1.16 nm² by 25 Å, with a dipole correction. Its k-mesh is 2×2 shifted for structures and 3×3 shifted for energies, which are extrapolated from a Gaussian smearing of 0.2 eV. Each energy had a search for lower electronic states. rev-vdW-DF2's also tested for a magnet, and the other methods have spin only where it found one. Wavenumbers are with the slab held still, so by the reduced mass the stretch of a bond to one of its atoms is too low, by up to about half where that atom is much the lighter. Reactants and products are each at their lowest found, and apart, from runs that aren't among those timed here. Atoms count as bonded within 1.22 times the sum of their covalent radii plus 0.1 Å, and hollows of different stacking aren't told apart.", "search": "The learned potential PET-MAD began 18 scans and 40 guesses with the bonds half made, and refined the lowest, which it also tried at 24 other places. Another learned potential climbed from 32 copies of the lowest tops. A second search began from a low pose of CH3C(CH2)NC* that DFT had relaxed, and DFT also tried pulling that apart. DFT tried 4 of the lowest paths, and a lower one may exist. Moves between sites and conformers are taken to be faster than the step. One calculator jumped between all these structures, which is the likely cause of any warning on its trajectory's energy.", "known_errors": ["Against 15 barriers of small molecules on Ru, Rh, Ir and NiAl, derived from measurements (three are those of functionals that match molecular beams, one of them RPBE), the mean absolute error was 0.41 eV (46% of the mean size) in rev-vdW-DF2, 0.50 (55%) in r²SCAN+rVV10, 0.35 (39%) in optB88-vdW and 0.16 (18%) in RPBE. On average rev-vdW-DF2 put the 7 from the gas 0.56 eV (77%) too low, the 5 splittings on the surface 0.29 eV (31%) too low and the 3 recombinations 0.28 eV (22%) too high. In rev-vdW-DF2, 29 differences between them of over 0.2 eV (0.87 on average) were 58% off, and 86% had the right sign. So rev-vdW-DF2 missed our pass mark (0.2 eV and 25%, with differences under 50% off and 85% right in sign). RPBE met it. Trends between faces are barely tested. No measured case had a halogen, a precursor or a large ligand, or was on Mo or a silicide.", "A random 162 steps were searched again on PET-MAD alone, about three times as hard and from another seed. In rev-vdW-DF2 its top was over 0.1 eV lower (about 14% of a typical barrier) in 24, and that much higher in 11. Only 10 of the lower ones were converged saddles that lead to the products, and those were at most 0.5 eV lower.", "As a test of the program alone, VASP made r²SCAN+rVV10 single points on the same structures for 1099 steps of smaller fragments without spin. Its barriers differed from our DFT code's by a mean 0.004 eV (0.6% of their mean size), and by at most 0.03."], "outcome": "The top is a saddle that was converged on DFT's forces, with a negative curvature along its mode. DFT relaxations from its two sides gave the structures before and after it. Those could stop at 0.05 eV/Å, so either may be a shelf and no true minimum.", "top_above_the_reactants_eV": {"rev-vdW-DF2": 1.44, "r²SCAN+rVV10": 1.54, "optB88-vdW": 1.48, "RPBE": 1.5, "range": "0.10 eV, 7% of their mean size (0.10 eV without RPBE)"}, "reaction_energy_eV": {"rev-vdW-DF2": 0.13, "r²SCAN+rVV10": 0.13, "optB88-vdW": 0.1, "RPBE": 0.13, "range": "0.03 eV, 24% of their mean size (0.03 eV without RPBE)", "signs": "agree"}, "rates": {"about": "By transition-state theory, at kT/h over the highest in free energy of the top and the two sides, with no tunnelling, diffusion or count of equivalent paths. Where two fragments meet, a constant is per site, and is to be multiplied by both coverages. The adsorbate's atoms vibrate harmonically on a rigid slab, with imaginary modes and those under 50 cm⁻¹ raised to that, which understates the entropy of what is loosely bound.", "°C": [200, 300, 400], "forward": {"rev-vdW-DF2_zero_point_change_to_the_top_eV": -0.15, "rev-vdW-DF2_prefactor_over_the_top_at_300_°C_per_s": "2.5e+13", "log10_rate_constant_per_s": {"rev-vdW-DF2": [-0.4, 2.0, 3.8], "r²SCAN+rVV10": [-1.5, 1.2, 3.1], "optB88-vdW": [-0.8, 1.7, 3.5], "RPBE": [-1.0, 1.6, 3.4], "range": [1.1, 0.8, 0.7], "range_without_RPBE": [1.1, 0.8, 0.7]}}, "backward": {"rev-vdW-DF2_zero_point_change_to_the_top_eV": -0.04, "rev-vdW-DF2_prefactor_over_the_top_at_300_°C_per_s": "8.6e+12", "log10_rate_constant_per_s": {"rev-vdW-DF2": [-0.6, 1.8, 3.4], "r²SCAN+rVV10": [-1.7, 0.9, 2.7], "optB88-vdW": [-1.4, 1.1, 2.9], "RPBE": [-1.2, 1.3, 3.0], "range": [1.1, 0.9, 0.7], "range_without_RPBE": [1.1, 0.9, 0.7]}}}, "in_rev-vdW-DF2": {"apart": {"CH3C(CH2)NC*": "C to 1 Ni and 1 Si; N to 1 Si; C to 1 Si (×2)", "CH3C(CH)NC*": "C to 1 Ni and 2 Si; N to 1 Si; C to 1 Ni; C to 1 Ni and 1 Si", "H*": "H to 1 Si"}, "along_the_path": {"before": {"eV_against_the_top_on_the_structures_mesh": -0.66, "parting_C4–H5_Å": 1.12, "bonded": "C to 1 Ni and 2 Si; N to 1 Si; C to 1 Ni and 1 Si"}, "top": {"eV_against_the_top_on_the_structures_mesh": 0.0, "parting_C4–H5_Å": 1.72, "bonded": "C to 1 Ni and 2 Si; N to 1 Si; C to 1 Ni and 1 Si; H to 1 Ni"}, "after": {"eV_against_the_top_on_the_structures_mesh": -1.14, "parting_C4–H5_Å": 3.9, "bonded": "C to 1 Ni and 2 Si; N to 1 Si; C to 1 Ni and 1 Si; H to 1 Si"}}, "at_the_top": {"bonds_to_the_slab_Å": {"C1–Si(s)": [1.85, 1.92], "C1–Ni(s)": [2.06], "N2–Si(s)": [1.92], "C4–Ni(s)": [2.01], "C4–Si(s)": [2.01], "H5–Ni(s)": [1.53]}, "own_bonds_Å": {"C1–N2": 1.42, "N2–C3": 1.35, "C3–C4": 1.43, "C3–C7": 1.5}, "bader_charge_e": -2.51, "bader_charges_e": {"C1": -1.1, "N2": -1.37, "C3": 0.49, "C4": -0.64, "C7": 0.02}, "work_function_eV": {"clean": 4.92, "with_it": 4.27}, "d_band_centre_of_the_bonded_atoms_when_clean_eV": -2.1, "largest_move_of_a_slab_atom_Å": 0.38, "wavenumbers_cm-1": "949i 112 134 187 267 302 356 362 448 508 542 599 643 721 903 918 970 991 1062 1158 1287 1348 1376 1411 1435 1732 2927 2988 3012 3029", "structure_Å": "C1 0.00 0.00 0.27; N2 0.25 -1.09 1.14; C3 -0.69 -1.85 1.74; C4 -2.04 -2.02 1.31; H5 -3.07 -0.65 1.28; H6 -2.64 -2.57 2.05; C7 -0.19 -2.73 2.86; H8 0.91 -2.78 2.86; H9 -0.51 -2.29 3.82; H10 -0.60 -3.75 2.80; Ni(s) 0.63 -0.62 -1.60; Si(s) -1.55 0.46 -0.64; Si(s) 1.56 1.01 -0.21; Si(s) 1.43 -2.09 0.01; Si(s) -1.85 -3.29 -0.24; Ni(s) -3.21 -1.24 -0.12"}}, "doubts": ["Some of these results are doubtful; see the notes after them."], "notes_on_the_results": {"doubts": ["CH3C(CH2)NC* moves an atom of the slab by 1.05 Å, so it doesn't simply lie on the face as that was cut.", "CH3C(CH)NC* moves an atom of the slab by 0.77 Å, so it doesn't simply lie on the face as that was cut."]}, "run_times": ["a search for a fragment's poses with the learned potential PET-MAD (100 atoms): 1,047 s on 16 vCPUs (AMD EPYC).", "a search for a step's saddles with the learned potential PET-MAD, 2 runs (100 atoms): 1,254 to 1,796 s each on 16 vCPUs (AMD EPYC, Intel Xeon).", "rev-vdW-DF2 search for a saddle and its ends in our DFT code, with the learned potential PET-MAD choosing the steps, 3 runs (100 atoms): 734 to 1,635 s each on 16 vCPUs (AMD EPYC, Intel Xeon).", "rev-vdW-DF2 relaxation of a slab in our DFT code (90 atoms): 40 s on 16 vCPUs (AMD EPYC).", "rev-vdW-DF2 single point on a slab in our DFT code, with a search for lower electronic states, 3 runs (90 to 100 atoms): 27 to 891 s each on 16 vCPUs (AMD EPYC, Intel Xeon).", "r²SCAN+rVV10 single point on a slab in our DFT code, with a search for lower electronic states, 2 runs (90 to 100 atoms): 126 to 306 s each on 16 vCPUs (AMD EPYC, Intel Xeon).", "optB88-vdW single point on a slab in our DFT code, with a search for lower electronic states, 2 runs (90 to 100 atoms): 44 to 170 s each on 16 vCPUs (AMD EPYC).", "RPBE single point on a slab in our DFT code, with a search for lower electronic states, 2 runs (90 to 100 atoms): 29 to 69 s each on 16 vCPUs (AMD EPYC).", "searches for saddles and their ends with a learned potential, and not DFT (100 atoms): 29 s on one shared H100.", "rev-vdW-DF2 force constants of an adsorbate by finite differences in our DFT code, 2 runs (100 atoms): 499 to 610 s each on 16 vCPUs (AMD EPYC)."]}